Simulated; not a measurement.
{"fragment": "Al(C2H5)2Br", "formula": "AlC4H10Br", "face": "Al₃Ti(110)", "about": "Part of a network of reactions for the thermal atomic layer deposition of Al3Ti on itself. The slab was cut from the crystal at rev-vdW-DF2's lattice (a = 3.833, c = 8.610 Å), and is 8.1 Å thick, with its lowest 57% of atoms held and Al outermost. In rev-vdW-DF2 it had the lowest surface energy of 23 endings of 9 low-index faces that aren't polar, each in its smallest cell, at chemical potentials midway between those of the film's equilibria with its two neighbouring solids. In rev-vdW-DF2's tests of this slab with Cl, CO and an adatom, a finer k-mesh than the energies' moved an energy of adsorption by up to 0.03 eV (1.9%), a wider cell (where the site was the same) by 0.007 eV (0.5%), and more held layers by 0.07 eV (4.5%), where the percentages are of those energies' mean size.", "method": "Plane-wave PAW DFT. rev-vdW-DF2 made the structures and vibrations, from starts that learned potentials proposed, and r²SCAN+rVV10, optB88-vdW and RPBE are single points on those structures. optB88-vdW is close kin to rev-vdW-DF2, so their agreement shows little, and RPBE has no dispersion, so it binds large fragments too weakly. A star marks what is adsorbed. Each fragment is alone in its cell on a clean face, where a film that grows is crowded and rough. Energies are electronic, with no zero-point energy unless they say so. The slab is Al66Ti18, with its lowest 48 atoms held, in a cell of 1.40 nm² by 27.5 Å, with a dipole correction. Its k-mesh is 2×2 shifted for structures and 3×3 shifted for energies, which are extrapolated from a Gaussian smearing of 0.2 eV. Each energy had a search for lower electronic states. rev-vdW-DF2's also tested for a magnet, and the other methods have spin only where it found one. Free molecules and solids were relaxed in rev-vdW-DF2 too, in cells and meshes of their own, and each method has one cutoff for them and the slab. Atoms count as bonded within 1.22 times the sum of their covalent radii plus 0.1 Å, and hollows of different stacking aren't told apart. Wavenumbers are with the slab held still, so by the reduced mass the stretch of a bond to one of its atoms is too low, by up to about half where that atom is much the lighter.", "search": "The learned potential PET-MAD relaxed 112 starts, which were made by docking it at random sites. It then tried 96 changes to the lowest. Another learned potential relaxed 144 more starts. DFT relaxed 5 of the proposed structures.", "known_errors": ["Against 9 binding energies of H, O and small molecules on Ru, Rh and Ir, derived from measurements, the mean absolute error was 0.33 eV (29% of the mean size) in rev-vdW-DF2, 0.49 (43%) in r²SCAN+rVV10, 0.33 (29%) in optB88-vdW and 0.29 (25%) in RPBE. In rev-vdW-DF2, all of them were too strong. RPBE's error is mostly that of NH₃ and two alkanes, which it binds too weakly or not at all. In rev-vdW-DF2, 7 differences between them of over 0.2 eV (0.61 on average) were 25% off, and 100% had the right sign. So rev-vdW-DF2 missed our pass mark (0.2 eV and 25%, with differences under 50% off and 85% right in sign). Trends between faces are barely tested. No measured case had a halogen, a precursor or a large ligand, or was on Mo or a compound.", "In all 26 whole reactions that were checked against tabulated enthalpies (of metal halides, carbonyls and RuO₄), all four methods put the way from the gaseous precursor to the film too far uphill, by a mean 1.6 to 1.9 eV a molecule (47% to 57% of the mean size). Their spread doesn't show this error, and how it's shared among the steps is unknown.", "A random 75 early fragments were searched again, about three times as hard and from another seed. In rev-vdW-DF2 that found a state over 0.1 eV lower (3% of a mean formation energy) in 6 of them, by at most 0.8 eV. The larger ones among them had had about 50 to 65 starts on PET-MAD, where later ones have 112."], "first_starts_that_became_something_else_on_PET-MAD": {"Al(C2H5)Br* + C2H5*": 31}, "run_times": ["a search for a fragment's poses with the learned potential PET-MAD (100 atoms): 770 s on 16 vCPUs (AMD EPYC).", "relaxations with a learned potential, and not DFT (100 atoms): 51 s on one shared H100.", "rev-vdW-DF2 relaxation of a slab, 6 runs (84 to 100 atoms): 22 to 676 s each on 16 vCPUs (AMD EPYC, Intel Xeon).", "rev-vdW-DF2 single point on a slab, with a search for lower electronic states, 2 runs (84 atoms): 15 to 220 s each on 16 vCPUs (AMD EPYC).", "r²SCAN+rVV10 single point on a slab, with a search for lower electronic states (84 atoms): 85 s on 16 vCPUs (AMD EPYC).", "optB88-vdW single point on a slab, with a search for lower electronic states (84 atoms): 29 s on 16 vCPUs (AMD EPYC).", "RPBE single point on a slab, with a search for lower electronic states (84 atoms): 21 s on 16 vCPUs (AMD EPYC)."]}